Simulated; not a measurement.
{"formula": "CdSb", "space_group": "Pbca", "property": "the elastic constants, and the bulk, shear and Young's moduli", "method": {"name": "small strains, starting from the crystal as relaxed in optB88-vdW", "program": "VASP 6.6.1", "run_in": "optB88-vdW", "as_run": ["VASP strained the relaxed crystal, in optB88-vdW."], "in_general": "The cell is strained slightly along each independent direction, its atoms are relaxed, and the elastic constants are read from the stresses, in the ground state's own method and magnetic order. The moduli are Hill's means for a dense polycrystal at 0 K. They say how a perfect crystal gives at first, and nothing of when it yields or breaks. Our DFT code, VASP or ABINIT gives the forces and stresses, and our own scripts fit the constants to them. Outside our DFT code they also relax the atoms, and they correct VASP's stress for its cutoff."}, "notes": ["VASP strained the relaxed crystal, in optB88-vdW."], "values": {"bulk_modulus_in_GPa": 41, "shear_modulus_in_GPa": 17, "Young's_modulus_in_GPa": 46}, "structure": {"cell": {"a": 6.607, "b": 8.371, "c": 8.674}, "sites": [["Cd", "8c", 0.0489, 0.1224, 0.134], ["Sb", "8c", 0.1398, 0.574, 0.8963]], "relaxed_in": "optB88-vdW", "starting_structure": "a measured one from the Crystallography Open Database"}, "notes_on_the_results": {"notes": ["Elastic constants in GPa (atoms relaxed under strains of about 1%, x along a and y in the plane of a and b): C₁₁ = 57.7, C₁₂ = 31.9, C₁₃ = 27.1, C₂₂ = 70.5, C₂₃ = 29.5, C₃₃ = 65.4, C₄₄ = 12.3, C₅₅ = 23.4, C₆₆ = 18.7.", "A polycrystal, by Hill's mean: bulk modulus 41.0 GPa, shear modulus 17.5 GPa, Young's modulus 45.9 GPa, Poisson's ratio 0.31."]}, "run_times": {"this_calculation": ["The learned potential PET-OMat, finite-difference Hessian to precondition DFT's relaxation, 7 runs (16 atoms): 8 to 11 s each on 4 vCPUs (AMD EPYC), summing to 73 s.", "VASP, optB88-vdW relaxation in a fixed cell for the elastic constants, 7 runs (16 atoms, 441 k-points): from 21 min (3 steps) to 46 min (4 steps) on 32 vCPUs, summing to 4.2 h.", "VASP, optB88-vdW single point for the elastic constants (16 atoms, 441 k-points): 8.8 min on 32 vCPUs (Intel Xeon).", "Together these used 140 vCPU-hours."]}}